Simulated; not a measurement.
{"formula": "CdInPS", "space_group": "R3m", "property": "vacancy", "of": {"defect": "P vacancy", "charge": 0}, "method": {"name": "r²SCAN+rVV10 supercell, relaxed in a fixed cell", "program": "dft", "known_error": "In 25 pure metals the vacancy's energy was 0.3 eV from the measured one on average and up to 1.1 eV off, and five vacancies other than O's in compounds with a gap were 0.2 to 1.1 eV too low; no alloy or metallic compound was checked, and of magnetic compounds only two oxides, whose O vacancies were 0.3 and 0.9 eV too high."}, "notes": ["It is in a supercell of 64 atoms that repeats every 11.7 Å.", "In the compound the chemical potential of P is at most its element's, and wherever it is lower, the vacancy costs less by as much.", "Only the neutral defect was calculated, though in a crystal with a gap a charged one may cost less.", "The remaining notes are on the crystal's structure and ground state.", "The gap in r²SCAN+rVV10 is typically 20 to 30% too narrow, by our tests."], "values": {"formation_energy_with_its_atom_put_in_its_element_eV": 3.0, "the_same_with_no_atom_moved_eV": 3.28, "element_as": "black P (space group Cmce; measured enthalpies usually start from red P or else from white P, which lies higher)", "change_of_net_moment_muB": 1.0}, "structure": {"cell": {"a": 4.148, "c": 20.371}, "sites": [["Cd", "3a", 0, 0, 0], ["In", "3a", 0, 0, 0.4966], ["P", "3a", 0, 0, 0.1242], ["S", "3a", 0, 0, 0.6208]], "relaxed_in": "r²SCAN+rVV10", "starting_structure": "a calculated one, made by putting other elements into a structure from the Materials Project or the Crystallography Open Database and relaxing it with the learned potential PET-OMat"}, "ground_state": {"method": "r²SCAN+rVV10", "program": "dft", "energy_above_hull_meV_per_atom": 12, "magnetic_order": "none"}, "notes_on_the_results": {"notes": ["The energy with no atom moved is rough, since it adds the gain by relaxing as found on the relaxation's coarser k-points. In the unrelaxed cell, electrons or holes crowd the bands, for which our own rough estimate has taken 0.22 eV off. Without such corrections, relaxing gains 0.47 eV.", "Relaxing moves the nearest atoms: 3 In by 0.39 Å inwards; 1 Cd by 0.55 Å outwards. The distances that shorten by 0.4 Å or more, to under 3.6 Å, are 3 In–In from 4.15 to 3.46 Å.", "The crystal's gap in r²SCAN+rVV10 is 1.14 eV, and the vacancy leaves 1.0 electrons in levels about 0.1 eV under the conduction band. In so small a cell, the vacancy's energy can lie 0.5 eV from a lone one's.", "The final run's finer k-points raised the vacancy's energy by 0.10 eV, which is included. A learned potential (PET-OMat) gave DFT its first guess. It also pushed the atoms around this vacancy to look for other minima, and the lowest that it reached in that way led DFT to a higher form. From the undistorted crystal, DFT reached the same energy. Also relaxed: the same site from a pushed guess, 0.11 eV higher (its largest move is Cd's 0.39 Å, its shortest new contact is Cd–In at 3.53 Å and its highest filled level lies about 1.0 eV above the valence band)."]}, "run_times": {"this_property": ["The learned potential PET-OMat, relaxations of a supercell with a vacancy (63 atoms, 1 defect position): 36 s on 16 vCPUs (Intel Xeon).", "r²SCAN+rVV10 relaxation in a fixed cell, 7 runs (4 k-points): from 10 s (63 atoms, 5 steps) to 32 s (63 atoms, spin-polarised, 2 steps) on 16 vCPUs, summing to 2.3 min.", "r²SCAN+rVV10 single point, 9 runs (63 atoms, spin-polarised): from 11 s (4 k-points) to 1.8 min (3×3×3 k-mesh) on 16 vCPUs, summing to 4.8 min.", "r²SCAN+rVV10 single point (4 atoms, 432 k-points): 8 s on 4 vCPUs (Intel Xeon).", "r²SCAN+rVV10 single point (4 atoms, 64 k-points): 5 s on 4 vCPUs (Intel Xeon 6975P-C).", "Together these used 2.1 vCPU-hours.", "Its runs, timed or not, include those on the perfect crystal, but not any shared ones behind its element's energy."]}}